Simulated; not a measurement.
{"formula": "C20H18N4O15P2V4", "space_group": "P-1", "property": "band gap", "method": {"name": "HSE06, without phonons or spin–orbit coupling", "program": "dft", "known_error": "In our tests on seven magnetic oxides of Ti or V, HSE06's gap was 0.9 to 2.2 eV wider than the measured one."}, "notes": ["Excitations within a partly filled d shell can absorb light far below this gap.", "Coordinates of k are in the reciprocal axes of the conventional cell.", "The remaining notes are on the crystal's structure and ground state.", "r²SCAN+rVV10 can choose the wrong magnetic order, or give one to a crystal that really has none."], "values": {"band_gap_eV": 2.77, "gap_type": "direct", "valence_top_at": "zone-boundary point k = (0, 0.5, 0)", "conduction_bottom_at": "zone-boundary point k = (0, 0.5, 0)", "least_direct_gap_eV": 2.77, "sizes_of_the_largest_moments_within_atomic_spheres_μB": {"V": 0.69, "O": 0.11}}, "structure": {"cell": {"a": 8.232, "b": 9.093, "c": 9.532, "alpha": 96.78, "beta": 110.17, "gamma": 99.13}, "sites": [["N", "2i", 0.369, 0.0912, 0.7127], ["N", "2i", 0.4355, 0.6917, 0.3506], ["H", "2i", 0.0166, 0.7679, 0.4103], ["H", "2i", 0.0467, 0.5757, 0.7908], ["H", "2i", 0.0668, 0.7854, 0.6874], ["H", "2i", 0.1976, 0.9649, 0.3345], ["H", "2i", 0.2256, 0.4723, 0.5221], ["H", "2i", 0.2393, 0.4994, 0.2671], ["H", "2i", 0.3005, 0.9946, 0.8743], ["H", "2i", 0.3543, 0.1331, 0.2832], ["H", "2i", 0.4398, 0.658, 0.7507], ["V", "2i", 0.0278, 0.8128, 0.0206], ["V", "2i", 0.4463, 0.7249, 0.1215], ["C", "2i", 0.1144, 0.8591, 0.4952], ["C", "2i", 0.1424, 0.8677, 0.6481], ["C", "2i", 0.2148, 0.9689, 0.4525], ["C", "2i", 0.2711, 0.9846, 0.7534], ["C", "2i", 0.3192, 0.5638, 0.511], ["C", "2i", 0.324, 0.5794, 0.3695], ["C", "2i", 0.3408, 0.0847, 0.5633], ["C", "2i", 0.4378, 0.6672, 0.6379], ["C", "2i", 0.4458, 0.2158, 0.3811], ["C", "2i", 0.4519, 0.2058, 0.5275], ["P", "2i", 0.2204, 0.4251, 0.8775], ["O", "1a", 0, 0, 0], ["O", "2i", 0.0324, 0.2924, 0.1455], ["O", "2i", 0.0983, 0.4968, 0.7498], ["O", "2i", 0.1045, 0.2708, 0.8789], ["O", "2i", 0.2406, 0.8184, 0.1175], ["O", "2i", 0.2757, 0.5272, 0.0309], ["O", "2i", 0.3642, 0.3919, 0.8228], ["O", "2i", 0.4808, 0.7917, 0.9846]], "relaxed_in": "r²SCAN+rVV10", "starting_structure": "a measured one from the Crystallography Open Database"}, "ground_state": {"method": "r²SCAN+rVV10", "program": "dft", "energy_above_hull_meV_per_atom": 179, "band_gap_eV": 1.09, "magnetic_order": "antiferromagnetic"}, "notes_on_the_results": {"notes": ["The conduction bands are as low at Γ, to within 0.01 eV."]}, "run_times": {"this_property": ["HSE06 single point with band energies (63 atoms, 12 k-points, bands at 7 k-points, spin-polarised): 1.8 min on 32 vCPUs (AMD EPYC)."]}}